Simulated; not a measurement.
{"formula": "Cu2SnS3", "space_group": "Cc", "property": "core-level shift in X-ray photoemission", "of": {"line": "Cu 2p", "reference": "copper, in space group 225"}, "method": {"name": "r²SCAN without spin–orbit coupling, with a core electron taken out of one atom in a supercell of 36 atoms, and the valence electrons relaxed (ΔSCF). Our own script subtracts the reference crystal's result", "program": "VASP 6.6.1", "known_error": "In our tests on 43 lines of metals it missed the measured shifts by 0.3 eV on average, and Pd's and Pt's in intermetallics were about 0.6 too high."}, "notes": ["The sites of Cu are numbered as the structure lists them, and a value without a site is the mean over its atoms.", "A positive shift is a higher binding energy than the reference's. The initial-state part is from the level's depth in the ground state, and the screening part is positive where the hole is screened less well than in the reference. Satellites, vibrations and surfaces are left out.", "The level's depth is from the crystal's own cell, and the screening part from two runs of the supercell with the same settings, with the hole and without. There the hole's atom is a species of its own, and the others may have softer PAW files.", "The reference was calculated at its measured structure.", "The remaining notes are on the crystal's structure and ground state.", "r²SCAN puts Cu's and Ag's filled d levels too high, so such a compound's gap is typically 0.6 to 1.1 eV too narrow, and can close."], "caution": "Some of these results are doubtful; see the notes after them.", "values": {"binding_energy_from_the_fermi_level_eV": 932.31, "binding_energy_shift_eV": -0.39, "initial_state_part_eV": -0.92, "screening_part_eV": 0.53, "binding_energy_from_the_fermi_level_by_site_eV": {"Cu1": 932.31, "Cu2": 932.31}, "binding_energy_shift_by_site_eV": {"Cu1": -0.39, "Cu2": -0.39}, "initial_state_part_by_site_eV": {"Cu1": -0.92, "Cu2": -0.92}, "screening_part_by_site_eV": {"Cu1": 0.53, "Cu2": 0.53}, "counted_from": "the Fermi level", "reference_counted_from": "the Fermi level"}, "structure": {"cell": {"a": 6.642, "b": 11.503, "c": 6.664, "beta": 109.65}, "sites": [["Cu", "4a", 0, 0.0816, 0], ["Cu", "4a", 0.0091, 0.2478, 0.4991], ["Sn", "4a", 0.0205, 0.4071, 0.0164], ["S", "4a", 0.3707, 0.0904, 0.1166], ["S", "4a", 0.3752, 0.2608, 0.6348], ["S", "4a", 0.4056, 0.4154, 0.135]], "relaxed_in": "r²SCAN", "starting_structure": "a measured one from the Crystallography Open Database"}, "ground_state": {"method": "r²SCAN", "program": "our DFT code", "energy_above_hull_meV_per_atom": 19, "magnetic_order": "none"}, "notes_on_the_results": {"notes": ["The crystal has too few states at the Fermi level to take the hole's electron, so the supercell is left charged, with no correction for that. The energies may be too low by 0.1 to 0.3 eV."]}, "run_times": {"this_property": ["VASP, r²SCAN ground state with its core levels, 2 runs: 18 s (1 atom, 26×26×26 k-mesh) and 4.6 min (12 atoms, 448 k-points) on 16 vCPUs.", "VASP, r²SCAN ΔSCF core-level binding energy from a ground state and a core-hole run, 5 runs: from 3.9 min (27 atoms, 4×4×4 k-mesh) to 14 min (36 atoms, 36 k-points) on 16 vCPUs, summing to 45 min.", "Together these used 13 vCPU-hours.", "Its runs, timed or not, include those on its reference."]}}